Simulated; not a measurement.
{"formula": "GdZrAu2Ga2", "space_group": "P-6m2", "property": "electric field gradients and quadrupole couplings", "method": {"name": "r²SCAN", "program": "dft", "known_error": "These runs use the DFT code's usual PAW data, as the ground state did."}, "notes": ["The gradients are for atoms at rest. Vzz is the tensor's principal value of largest size. A coupling is the size of eQVzz/h, for the isotope's tabulated quadrupole moment Q (Stone, IAEA, INDC(NDS)-0833, 2021).", "Spin–orbit coupling is left out, which can move the gradients at and beside Gd and Au. In our tests it moved some heavy elements' by next to nothing, and Bi's in Bi₂Se₃ by over half.", "The gradient at Gd is less sure than the known error says: in our tests on three metals, Gd's was 0.4 to 1.6 times the measured one.", "The gradients are those of the magnetic state, whose order, uneven filling of the orbitals or slight distortion can give a site a gradient or an asymmetry that the structure's symmetry forbids. Where it makes a site's atoms differ, the largest is given. An NQR line leaves out the hyperfine field of that order, which would split it.", "The remaining notes are on the crystal's structure and ground state.", "r²SCAN can choose the wrong magnetic order in a metal."], "caution": "Some of these results are doubtful; see the notes after them.", "structure": {"cell": {"a": 4.46, "c": 6.903}, "sites": [["Gd", "1a", 0, 0, 0], ["Zr", "1b", 0, 0, 0.5], ["Au", "2h", "1/3", "2/3", 0.2684], ["Ga", "2i", "2/3", "1/3", 0.2935]], "relaxed_in": "r²SCAN", "starting_structure": "a calculated one, made by putting other elements into a structure from the Materials Project or the Crystallography Open Database and relaxing it with the learned potential PET-OMat"}, "values": {"sites": {"Gd": {"Vzz_1e21_V_per_m2": -10.9, "asymmetry": 0.0, "isotope": "155Gd", "quadrupole_coupling_size_MHz": 336, "highest_NQR_line_MHz": 168}, "Zr": {"Vzz_1e21_V_per_m2": -1.68, "asymmetry": 0.0, "isotope": "91Zr", "quadrupole_coupling_size_MHz": 7.16, "highest_NQR_line_MHz": 2.15}, "Au": {"Vzz_1e21_V_per_m2": 33.0, "asymmetry": 0.0, "Vzz_axis": "along c", "isotope": "197Au", "quadrupole_coupling_size_MHz": 437, "highest_NQR_line_MHz": 218}, "Ga": {"Vzz_1e21_V_per_m2": 6.67, "asymmetry": 0.0, "isotope": "69Ga", "quadrupole_coupling_size_MHz": 27.6, "highest_NQR_line_MHz": 13.8}}}, "ground_state": {"method": "r²SCAN", "program": "dft", "energy_above_hull_meV_per_atom": 8, "magnetic_order": "ferromagnetic"}, "notes_on_the_results": {"notes": ["By Löwdin's projections in the DFT code, Au's d orbitals hold 9.53 electrons, and dxy + dx²−y² − (dxz + dyz)/2 − dz² is −0.08, with z along the axis of Vzz. These counts move charge from anions to cations, so they compare only between sites with like neighbours, and to about 0.03 electron. A positive imbalance makes Vzz more positive, but uneven p orbitals, which aren't counted, often outweigh it.", "The gradient at Au is less sure than the known error says. Those of linear gold(I) were 11 to 38% too small, and those of square-planar gold(III) up to 1.9 mm/s off, most of all where the measured one is near zero.", "At Gd, Zr and Ga, a coarser mesh of k-points may change the gradient by up to a quarter, or by 0.04 × 10²¹ V/m² where it is small."]}, "run_times": {"this_property": ["r²SCAN single point with electric field gradients (6 atoms, 3,888 k-points, spin-polarised): 2.4 min on 4 vCPUs (Intel Xeon).", "r²SCAN single point with electric field gradients on a coarser k-mesh as a check (6 atoms, 1,764 k-points, spin-polarised): 2.2 min on 4 vCPUs (Intel Xeon).", "r²SCAN single point (6 atoms, 1,008 k-points, spin-polarised): 2.4 min on 4 vCPUs (Intel Xeon).", "Together these used 28 vCPU-minutes."]}}